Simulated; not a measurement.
{"formula": "CaZn2As2", "space_group": "P-3m1", "property": "band gap's change with temperature", "method": {"name": "the non-adiabatic theory of Allen, Heine and Cardona, with r²SCAN's electrons and harmonic phonons from displaced atoms in a supercell, and a learned potential's thermal expansion", "program": "VASP 6.6.1, with our DFT code for the Born charges, the electronic permittivity and the expansion's effect on the gap; UPET 0.3.1 for the learned potentials; phonopy 4.13.0 to test the phonons; and our own scripts for the force constants, the longest polar waves, Fröhlich's estimate and the expansion", "known_error": "In our tests on tetrahedral group IV, III–V and II–VI semiconductors, 12 slopes near 300 K were typically 12% off measurement, mostly too gentle, and 15 zero-point shifts 40% off (most against the values in Miglio et al., arXiv:2011.12765), mostly too large in size, but other crystals may err far more: in LiH the method missed nearly all of the gap's measured fall from 0 to 300 K."}, "notes": ["Each shift, and each change of the cell, is from the static crystal, whose atoms are at rest. A band edge's shift is positive upward in energy. The edges' wave vectors are the ground state's, and a real or warm crystal may order its valleys otherwise. Excitons, spin–orbit coupling and the phonons' anharmonicity are left out.", "The thermal expansion is by the quasi-harmonic approximation to first order, in the learned potential PET-OMAD, on a structure that the potential relaxed and DFT didn't. Its strains are put on the cell that is given, and DFT gives their effect on the gap.", "Such potentials' expansions are typically 10 to 20% off measurement, and sometimes far more, and they often err on which axis expands more.", "The phonons were calculated in one supercell, of 90 atoms and with one wave vector for its electrons, and interpolated to a mesh of 28×28×16, with a correction for longer polar waves.", "Fröhlich's binding, αħω, is what the field of the polar phonons alone would give a carrier at its band edge, and is only for comparison. Its mass is the square of the mean of √m over directions and over the edge's bands, a polar phonon's energy from the edge.", "The gap at 300 K is the ground state's gap plus the shift, so it has that gap's error."], "structure": {"cell": {"a": 4.146, "c": 6.99}, "sites": [["Ca", "1a", 0, 0, 0], ["Zn", "2d", "1/3", "2/3", 0.3691], ["As", "2d", "1/3", "2/3", 0.7404]], "relaxed_in": "r²SCAN", "starting_structure": "a measured one from the Crystallography Open Database"}, "values": {"slope_at_300_K_meV_per_K": -0.19, "zero_point_shift_meV": -47, "shift_at_300_K_meV": -84, "change_from_0_to_300_K_meV": -37, "band_gap_at_300_K_in_r²SCAN_eV": 0.79, "by_vibrations_at_a_fixed_lattice": {"slope_at_300_K_meV_per_K": -0.12, "zero_point_shift_meV": -34, "shift_at_300_K_meV": -59}, "by_thermal_expansion": {"slope_at_300_K_meV_per_K": -0.07, "zero_point_shift_meV": -13, "shift_at_300_K_meV": -25}, "valence_edge_at_a_fixed_lattice": {"at": "Γ", "slope_at_300_K_meV_per_K": 0.0, "zero_point_shift_meV": 10, "shift_at_300_K_meV": 10}, "conduction_edge_at_a_fixed_lattice": {"at": "Γ", "slope_at_300_K_meV_per_K": -0.12, "zero_point_shift_meV": -23, "shift_at_300_K_meV": -50}, "frohlich_coupling": {"hole": 0.47, "electron": 0.44}, "frohlich_binding_meV": {"hole": 14, "electron": 13}, "frohlich_mass_m_e": {"hole": 0.29, "electron": 0.25}, "mean_electronic_permittivity": 10.8, "mean_static_permittivity": 19.1, "mean_polar_phonon_meV": 30, "mean_phonon_meV": 19, "rms_displacement_along_one_axis_pm": {"Ca": {"0 K": 5.3, "300 K": 9.9}, "Zn": {"0 K": 4.8, "300 K": 10.6}, "As": {"0 K": 4.1, "300 K": 8.8}}, "volume_change_in_a_learned_potential_percent": {"0 K": 0.58, "300 K": 1.63}, "axes_change_at_300_K_in_a_learned_potential_percent": {"a": 0.4, "c": 0.82}}, "ground_state": {"method": "r²SCAN", "program": "our DFT code", "energy_above_hull_meV_per_atom": 0, "band_gap_eV": 0.87, "magnetic_order": "none"}, "notes_on_the_results": {"notes": ["A second learned potential, PET-MAD, gives its own expansion, likewise of a structure that it relaxed, which moves the gap by −16 meV at 0 K and −37 meV at 300 K, with a slope of −0.107 meV/K.", "Halving that mesh moves the shifts at 0 and 300 K by 9 and 5 meV, and the slope by 0.02 meV/K.", "In VASP's runs for the vibrations, the gap between the wave vectors of the ground state's edges is 0.87 eV before any shift.", "The remaining notes are on the crystal's structure and ground state.", "At its size, the gap in r²SCAN is typically 20 to 40% too narrow, by our tests, and can be under half the real one."]}, "run_times": {"this_property": ["Our DFT code, r²SCAN single point, 8 runs (5 atoms): from 7 s (243 k-points) to 9 s (450 k-points) on 4 vCPUs (AMD EPYC), summing to 60 s.", "Our DFT code, r²SCAN DFPT permittivity and Born charges with their ground state (5 atoms, 243 k-points, 1,125-point k-mesh for the density and further k-points of its own for the field's response): 92 s on 4 vCPUs (AMD EPYC).", "The learned potential PET-OMAD, relaxation, and quasi-harmonic phonons in supercells (5-atom unit cell): 41 s on 4 vCPUs (AMD EPYC).", "Our DFT code, r²SCAN single point with band energies, 10 runs (5 atoms, 243 k-points): from 5 s (bands at 22 k-points) to 9 s (bands at 46 k-points) on 4 vCPUs (AMD EPYC), summing to 70 s.", "The learned potential PET-MAD, relaxation, and quasi-harmonic phonons in supercells (5-atom unit cell): 54 s on 4 vCPUs (AMD EPYC)."]}}